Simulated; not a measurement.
{"formula": "MnAl2SeS3", "space_group": "P1", "property": "piezoelectric response", "method": {"name": "r²SCAN, from the Berry phases and stresses of strained cells, the Born charges and the vibrations at Γ, at 0 K, with those charges from Berry phases, and with the electronic permittivity in HSE06, in its magnetic order", "program": "dft", "known_error": "In our tests of r²SCAN on three crystals like wurtzite, d₃₃ was 2 to 20% from the measured one, and a soft crystal's coefficients, or those whose electrons' and atoms' parts largely cancel, can be much further off; none of those tests was on a magnet."}, "notes": ["Perturbation theory here doesn't take r²SCAN with spin, so the electronic permittivity, on which k² and g rest in part, is HSE06's. In our tests HSE06's electronic permittivity was 5% below the measured one in MnO, and 7 to 25% below PBEsol+U's in four oxides.", "The coefficients are the independent ones of one domain, in Voigt's notation, with x along a and y in the plane of a and b. e is for a held strain, and d for a free crystal. Both change sign in the inverted crystal.", "The remaining notes are on the crystal's structure and ground state.", "r²SCAN can choose the wrong magnetic order, or give one to a crystal that really has none."], "caution": "Some of these results are doubtful; see the notes after them.", "structure": {"cell": {"a": 5.494, "b": 5.559, "c": 6.439, "alpha": 114.6, "beta": 114.72, "gamma": 90.59}, "sites": [["Mn", "1a", 0, 0, 0], ["Al", "1a", 0.2317, 0.7437, 0.4864], ["Al", "1a", 0.4859, 0.5074, 0.9936], ["Se", "1a", 0.5993, 0.1332, 0.7198], ["S", "1a", 0.1279, 0.6185, 0.7367], ["S", "1a", 0.3711, 0.4015, 0.2495], ["S", "1a", 0.8603, 0.8577, 0.2496]], "relaxed_in": "r²SCAN", "starting_structure": "a calculated one from the Open Quantum Materials Database"}, "values": {"largest_longitudinal_e_C_per_m2": 0.21, "largest_longitudinal_d_pC_per_N": 3.3, "largest_shear_d_pC_per_N": 8.0, "size_of_hydrostatic_d_pC_per_N": 0.1, "largest_longitudinal_g_mV_m_per_N": 50.3, "largest_thickness_coupling_k2_percent": 0.7, "largest_shear_thickness_coupling_k2_percent": 1.6, "largest_clamped_film_e31f_C_per_m2": 0.25, "largest_harvesting_figure_GPa": 0.92, "e_C_per_m2": {"e11": -0.01, "e12": -0.01, "e13": -0.02, "e14": 0.13, "e15": -0.02, "e16": 0.0, "e21": -0.02, "e22": -0.01, "e23": -0.01, "e24": 0.02, "e25": 0.13, "e26": -0.01, "e31": -0.02, "e32": 0.07, "e33": -0.02, "e34": 0.0, "e35": -0.02, "e36": 0.2}, "d_pC_per_N": {"d11": -0.2, "d12": 0.4, "d13": -0.3, "d14": 3.7, "d15": -0.6, "d16": 0.2, "d21": -0.1, "d22": 0.0, "d23": 0.0, "d24": 0.6, "d25": 3.6, "d26": -0.3, "d31": -1.3, "d32": 2.4, "d33": -1.1, "d34": 0.4, "d35": -0.7, "d36": 7.1}}, "ground_state": {"method": "r²SCAN", "program": "dft", "energy_above_hull_meV_per_atom": 4, "magnetic_order": "antiferromagnetic"}, "notes_on_the_results": {"notes": ["Elastic constants, with the atoms free and no field: C₁₁ = 61.6, C₁₂ = 29.1, C₁₃ = 37.3, C₂₂ = 62.0, C₂₃ = 37.2, C₃₃ = 64.5, C₄₄ = 35.3, C₅₅ = 35.6 and C₆₆ = 29.8 GPa, among others.", "The longitudinal e is largest in size along (x, y, z) = (−0.53, −0.62, 0.57), at +0.21 C/m². Of that, −0.58 comes from the electrons with the atoms held, and +0.79 from the atoms' shifts, to which the vibration at 431 cm⁻¹ (54% Al and 45% S, by kinetic energy) gives +0.52.", "A plate's most nearly longitudinal thickness vibration has a coupling k² of up to 0.7%, with the plate's normal along (x, y, z) = (−0.54, −0.64, 0.55). Along it, the static permittivity with the cell held is 7.0, and the stiffness against stretching is 94 GPa. A shear thickness vibration's k² is up to 1.6%, with the normal along (x, y, z) = (0.09, −0.71, 0.70). Its motion is along (x, y, z) = (1.00, 0.04, −0.06), with an e of 0.18 C/m² in size and a stiffness at zero field of 31.3 GPa. The static permittivity along that normal is 7.2.", "In a film that its substrate holds in the plane, the transverse coefficient e₃₁,f, which is the charge on its faces for a stretch in the plane, is up to 0.25 C/m² in size, with the film's normal along (x, y, z) = (0.05, 0.00, 1.00). With that normal, e₃₁,f is +0.25 C/m² for a stretch along (x, y, z) = (0.62, 0.78, −0.03), against −0.17 for one across that. Of the +0.25, −0.49 comes from the electrons with the atoms held, and +0.74 from the atoms' shifts. The harvesting figure e₃₁,f²/ε is up to 0.92 GPa, with the normal along (x, y, z) = (0.04, 0.00, 1.00), where the film's relative permittivity is 7.4.", "In size, the largest longitudinal d is 3.3 pC/N, along (x, y, z) = (0.62, −0.43, 0.65). The largest voltage coefficient g of a plate with electrodes on its faces, which is d over the free crystal's permittivity, both along its normal, is 50.3 mV m/N, along (x, y, z) = (0.63, −0.44, 0.64). The largest shear coefficient of any cut is 8.0 pC/N in size, with the field along (x, y, z) = (−0.01, 0.00, 1.00), and the shear in the plane normal to the field. The hydrostatic coefficient, which is the polarisation that an equal pressure on all sides gives, is 0.1 pC/N in size.", "The electrons' and the atoms' parts largely cancel, so e and the figures that follow from it are rough.", "For comparison, the crystal was relaxed again and calculated wholly in PBEsol, with a U of 3.9 eV on Mn. Its volume there is 1.3% smaller. Its gap on the k-mesh is then 2.77 eV. That gives a largest longitudinal e of 0.25 C/m² and d of 4.4 pC/N. That relaxation, and any run in PBEsol with phonons or Berry phases, count in this record's times, but not in its values.", "The remaining notes are on the crystal's structure and ground state.", "Without a U, the gap in r²SCAN of a compound with moments on an open d shell can be several times too narrow."]}, "run_times": {"this_property": ["r²SCAN finite-difference Γ-point phonons with their ground state (14 atoms, 60 k-points, spin-polarised): 11 min on 16 vCPUs (Intel Xeon).", "r²SCAN single point with Berry-phase polarisation, 56 runs (14 atoms, spin-polarised): from 7 s (60 k-points) to 66 s (90 k-points) on 16 vCPUs, summing to 21 min.", "HSE06 single point (14 atoms, 18 k-points, spin-polarised): 38 s on 16 vCPUs (Intel Xeon).", "HSE06 DFPT permittivity and Born charges with their ground state (14 atoms, 18 k-points, further k-points of its own for the field's response, spin-polarised): 8.8 min on 32 vCPUs (Intel Xeon).", "PBEsol+U single point (14 atoms, 32 k-points, spin-polarised): 15 s on 4 vCPUs (AMD EPYC).", "PBEsol+U single point (14 atoms, 140 k-points, spin-polarised): 17 s on 16 vCPUs (AMD EPYC).", "PBEsol+U relaxation (14 atoms, 32 k-points, spin-polarised, 6 steps): 13 s on 16 vCPUs (AMD EPYC).", "PBEsol+U single point with band energies, 2 runs (14 atoms, 140 k-points, spin-polarised): 19 s (bands at 29 k-points) and 26 s (bands at 101 k-points) on 16 vCPUs (AMD EPYC).", "PBEsol+U DFPT Γ-point phonons, permittivity and Born charges with their ground state (14 atoms, 60 k-points, further k-points of its own for the field's response, spin-polarised): 2.3 min on 16 vCPUs (Intel Xeon).", "PBEsol+U single point with Berry-phase polarisation, 10 runs (14 atoms, 60 k-points, spin-polarised): 5 to 14 s each on 16 vCPUs, summing to 90 s.", "PBEsol+U single point with Berry-phase polarisation, 3 runs (14 atoms, 60 k-points, spin-polarised): 23 to 25 s each on 4 vCPUs (Intel Xeon), summing to 72 s.", "Together these used 15 vCPU-hours."]}}